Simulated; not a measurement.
{"what": "The passage of one Cu atom through monolayer 1H-MoS₂ with Re in place of one Mo.", "series": ["Metals through monolayer 1H-MoS₂ with Re in place of one Mo (the metal changes)", "Cu through openings in monolayer 1H-MoS₂ (the opening changes)"], "method": "Plane-wave PAW DFT in our DFT code, with a smooth cutoff about 450 eV, Gaussian smearing of 0.01 eV, a dipole correction and a search for lower electronic states at each minimum and top. Structures, and every value that names no other method, are from r²SCAN+rVV10 on Γ alone, at its own lattice constant. The values of HSE06+rVV10, rev-vdW-DF2, RPBE are single points at those structures, and not their own minima or saddles. HSE06's rVV10 has our DFT code's own fitted damping. RPBE has no dispersion. Each value under energies includes the change that r²SCAN+rVV10 gave on a Γ-centred 3×3 k-mesh. The periodic cell is neutral, with one guest, and the sheet free-standing, with no substrate, metal film or field. Energies are static, with no zero-point or thermal terms, and with collinear spin and no spin–orbit coupling.", "search": "The learned potential PET-MAD-S 1.6 proposed the structures: it dropped the atom on up to ten spots of each face (or of one, where they're alike) and put it at 16 random places in the sheet, all within 2.4 Å of the defect's middle, and relaxed 10 ways through, of which 2 had their minima relaxed in DFT. The minima and tops given here were then relaxed in r²SCAN+rVV10, with every atom free and the cell fixed, the tops by a climbing elastic band. The atom was also dropped into the widest channel in r²SCAN+rVV10 itself. The path is the lowest over all those hops, which may be joined through copies by symmetry. Hops that looked far lower than the highest weren't climbed. No path was tried on which the atom stays behind in place of one of the sheet's, so a lower route may exist. The landings and the path were chosen on the coarser k-mesh. In choosing the deepest minimum, two more within 0.15 eV of the lowest were also compared on the finer one.", "lab_check": "The barriers are unchecked, as we found no measured one for a metal's passage through a known opening. Against related measurements, mostly on supported sheets or bulk crystals, r²SCAN+rVV10 missed two of our marks. Taking a top under the free atom's energy plus 0.3 eV as passable, it gave 4 of 5 reported outcomes (3 of them inferred with DFT's help), but not the only one that was blocked, Au at bilayer silica. For K on graphene it gave a binding 46% (0.46 eV) stronger, and a height just over 7% lower, than those on graphite, against marks of 25% and 7%. It met our marks on 6 bond lengths in graphene's holes (1.2% off on average; 4 are EXAFS fits of N-doped carbon powders) and on adatoms' sites and magnetism (5 of 6 right, but not Co's site).", "known_errors": "The search can miss a lower path or minimum. A second one, with other random starts and twice the effort, moved 5 of 58 random cases' barriers by over 0.1 eV: one down by 0.4 eV (53%), and four up by 8 to 14%. Another learned potential led DFT to a barrier over 0.1 eV lower in 2 of 27 (by 4 to 5%), and to such a deeper minimum in 1 of 28 (by 7% of its binding). Cells about twice as large moved 10 barriers by 0.05 eV on average (1.5% of their mean, but 45% of the smallest), and their binding energies by up to 7%, though the cases that depend most on the k-mesh weren't among them. In 4 cases VASP, on the same structures, differed by up to 0.02 eV in the barrier (at most 8%) and up to 0.13 eV in the binding energy (29% of that one).", "definitions": "A minimum counts if the guest has pulled none of the sheet's atoms from its place and lies within 3.2 Å of the defect's axis, or else only where no other was found. A landing is the lowest such one that an atom dropped from that side relaxed into, which can lie within the sheet, or at which the proposed paths stopped at over 2.1 Å from the middle on that side, if the way from there has the same top. A barrier is the path's top over that landing, so it leaves out the energy to get away again afterwards. The binding energy is the free atom's and the empty sheet's, less that of the deepest minimum that counts, which needn't lie on the path. A height is over the sheet's middle plane, as that lies about the atom. The solid metal is fcc Cu.", "empty_sheet": {"cell": "Mo26S54Re1", "unstrained_lattice_constant_A": 3.172, "faces_are_alike": true, "widest_straight_channel_radius_to_the_nuclei_A": 1.83, "cell_moment_muB": {"r²SCAN+rVV10": 1.0, "HSE06+rVV10": 1.0, "rev-vdW-DF2": 1.0, "RPBE": 1.0}, "about_the_moments": "On the finer k-mesh r²SCAN+rVV10 gives the cell 0.78 μB, so these moments, and the splitting of any levels, come partly from the coarser one.", "highest_filled_and_lowest_empty_level_from_the_upper_vacuum_eV": {"r²SCAN+rVV10": [-4.59, -4.41], "HSE06+rVV10": [-4.72, -4.29]}, "about": "This is the lowest form that was found from starts near the plain cut. One whose atoms have hopped to other sites could be lower.", "largest_move_as_the_opening_relaxed_A": 0.03}, "free_atom_moment_muB": {"r²SCAN+rVV10": 1.0, "HSE06+rVV10": 1.0, "rev-vdW-DF2": 1.0, "RPBE": 1.0}, "outcome": "In r²SCAN+rVV10 the cell's moment is 2 μB at the upper landing and 0 at the top, so the barrier assumes that the spin changes freely on the way.", "energies": {"barrier_from_above_eV": {"r²SCAN+rVV10": 3.31, "HSE06+rVV10": 3.42, "rev-vdW-DF2": 3.34, "RPBE": 3.66}, "binding_energy_eV": {"r²SCAN+rVV10": 1.87, "HSE06+rVV10": 1.55, "rev-vdW-DF2": 1.41, "RPBE": 0.84}, "top_over_the_free_atom_eV": {"r²SCAN+rVV10": 1.43, "HSE06+rVV10": 1.87, "rev-vdW-DF2": 1.92, "RPBE": 2.82}, "deepest_minimum_over_the_solid_metal_eV": {"r²SCAN+rVV10": 2.26}, "top_over_the_solid_metal_eV": {"r²SCAN+rVV10": 5.57}, "deepest_minimum_over_an_adatom_on_the_perfect_sheet_eV": {"r²SCAN+rVV10": -0.09, "HSE06+rVV10": -0.17, "rev-vdW-DF2": -0.06, "RPBE": -0.07}, "top_over_an_adatom_on_the_perfect_sheet_eV": {"r²SCAN+rVV10": 3.21, "HSE06+rVV10": 3.24, "rev-vdW-DF2": 3.28, "RPBE": 3.59}}, "agreement": {"barrier_from_above": "The 4 functionals span 0.35 eV (11% of r²SCAN+rVV10's value), and agree on the sign.", "binding_energy": "The 4 functionals span 1.03 eV (55% of r²SCAN+rVV10's value), and agree on the sign.", "top_over_the_free_atom": "The 4 functionals span 1.39 eV (97% of r²SCAN+rVV10's value), and agree on the sign."}, "rates": {"about": "log₁₀ of the passages a second of an atom at the upper landing, by Arrhenius's law with an assumed, and not calculated, attempt frequency of 10¹³ per second. It leaves out getting away on the far side, and the atom's leaving by easier ways.", "at_100_C": {"r²SCAN+rVV10": -31.7, "HSE06+rVV10": -33.2, "rev-vdW-DF2": -32.1, "RPBE": -36.4, "spread_in_decades": 4.7}, "at_400_C": {"r²SCAN+rVV10": -11.8, "HSE06+rVV10": -12.6, "rev-vdW-DF2": -12.0, "RPBE": -14.4, "spread_in_decades": 2.6}}, "landing_from_above": {"height_A": 2.7, "nearest_neighbours_A": {"S": [2.21, 2.22, 2.22], "Mo": [2.72]}, "guest_hirshfeld_moment_muB": 0.17, "guest_bader_charge_e": 0.51, "largest_move_of_a_sheet_atom_A": 0.13, "cell_moment_muB": {"r²SCAN+rVV10": 2.0, "HSE06+rVV10": 2.0, "rev-vdW-DF2": 2.0, "RPBE": 2.0}, "highest_filled_and_lowest_empty_level_from_the_upper_vacuum_eV": {"r²SCAN+rVV10": [-4.5, -4.21], "HSE06+rVV10": [-4.66, -4.03]}}, "top_of_the_path": {"height_A": 0.0, "nearest_neighbours_A": {"Re": [2.23], "Mo": [2.25, 2.25], "S": [2.34, 2.34, 2.34, 2.34, 2.55, 2.55]}, "guest_hirshfeld_moment_muB": 0.0, "guest_bader_charge_e": 0.32, "sheet_bonds_opened": ["Mo–Re from 3.18 to 3.96 Å", "Mo–Re from 3.18 to 3.96 Å"], "largest_move_of_a_sheet_atom_A": 0.5, "cell_moment_muB": {"r²SCAN+rVV10": 0.0, "HSE06+rVV10": 0.0, "rev-vdW-DF2": 0.0, "RPBE": 0.0}, "highest_filled_and_lowest_empty_level_from_the_upper_vacuum_eV": {"r²SCAN+rVV10": [-5.34, -4.9], "HSE06+rVV10": [-5.75, -4.72]}, "energy_of_bending_the_sheet_alone_eV": 3.12}, "path": {"about": "From above to below, in r²SCAN+rVV10, without the finer mesh. Energies count from the landing from above, and the images' include the smearing's entropy.", "steps": [{"minimum_eV": 0.0, "height_A": 2.7, "nearest_neighbours_A": {"S": [2.21, 2.22, 2.22], "Mo": [2.72]}}, {"hop": "not climbed, as it looked far lower than the highest"}, {"minimum_eV": 0.02, "height_A": 2.83, "nearest_neighbours_A": {"S": [2.23, 2.23, 2.23], "Re": [2.86]}}, {"hop": "not climbed, as it looked far lower than the highest"}, {"minimum_eV": 0.19, "height_A": 2.98, "nearest_neighbours_A": {"S": [2.28, 2.28, 2.31]}}, {"hop": "climbed", "top_eV": 3.35, "images_height_A": [2.98, 2.4, 1.49, 0.8, 0.0, -0.79, -1.48, -2.38, -2.98], "images_eV": [0.19, 0.48, 1.09, 2.08, 3.35, 2.1, 1.11, 0.49, 0.19], "images_cell_moment_muB": [0, 0, 0, 0, 0, 0, 0, 0, 0]}, {"minimum_eV": 0.19, "height_A": -2.98, "nearest_neighbours_A": {"S": [2.28, 2.28, 2.31]}}, {"hop": "not climbed, as it looked far lower than the highest"}, {"minimum_eV": 0.02, "height_A": -2.83, "nearest_neighbours_A": {"S": [2.23, 2.23, 2.23], "Re": [2.86]}}, {"hop": "not climbed, as it looked far lower than the highest"}, {"minimum_eV": 0.0, "height_A": -2.7, "nearest_neighbours_A": {"S": [2.21, 2.22, 2.22], "Mo": [2.72]}}], "crosses_this_far_from_the_axis_A": 1.7, "higher_paths_tops_eV": [3.5]}, "structures": {"about": "Cartesian positions in Å, from r²SCAN+rVV10, of the guest and of 24 of the sheet's atoms about its way.", "cell": [[14.276, 8.242, 0.0], [-14.276, 8.242, 0.0], [0.0, 0.0, 17.0]], "empty": ["Mo 3.18 0.01 0.00", "S -3.18 1.84 1.56", "S -3.18 1.84 -1.56", "Re 0.00 0.00 0.00", "S 1.57 -0.91 1.54", "S 1.57 -0.91 -1.54", "Mo -1.60 2.75 0.00", "S 0.00 1.81 1.54", "S 0.00 1.81 -1.54", "Mo 1.60 2.75 0.00", "S 3.18 1.84 1.56", "S 3.18 1.84 -1.56", "Mo 0.00 -5.50 0.00", "Mo -1.58 -2.76 0.00", "S 0.00 -3.67 1.56", "S 0.00 -3.67 -1.56", "Mo 1.58 -2.76 0.00", "S 3.17 -3.66 1.56", "S 3.17 -3.66 -1.56", "S -3.17 -3.66 1.56", "S -3.17 -3.66 -1.56", "Mo -3.18 0.01 0.00", "S -1.57 -0.91 1.54", "S -1.57 -0.91 -1.54"], "landing_from_above": ["Cu 1.57 -2.69 2.73", "Mo 3.26 0.02 0.01", "S -3.19 1.83 1.55", "S -3.18 1.83 -1.56", "Re -0.13 -0.01 0.01", "S 1.56 -0.81 1.57", "S 1.55 -0.87 -1.48", "Mo -1.59 2.74 0.00", "S 0.00 1.82 1.54", "S 0.01 1.80 -1.53", "Mo 1.62 2.76 0.00", "S 3.20 1.85 1.55", "S 3.19 1.84 -1.56", "Mo 0.01 -5.51 0.01", "Mo -1.61 -2.73 0.01", "S -0.05 -3.69 1.60", "S 0.00 -3.66 -1.53", "Mo 1.58 -2.75 0.01", "S 3.21 -3.67 1.60", "S 3.17 -3.65 -1.53", "S -3.19 -3.67 1.55", "S -3.18 -3.66 -1.56", "Mo -3.19 -0.01 0.00", "S -1.64 -0.92 1.58", "S -1.62 -0.93 -1.56"], "top_of_the_path": ["Cu 0.00 -1.73 0.00", "Mo 3.19 0.03 0.00", "S -3.15 1.86 1.56", "S -3.15 1.86 -1.56", "Re 0.00 0.50 0.00", "S 1.59 -0.90 1.51", "S 1.59 -0.90 -1.51", "Mo -1.56 2.86 0.00", "S 0.00 2.07 1.65", "S 0.00 2.07 -1.65", "Mo 1.56 2.86 0.00", "S 3.15 1.86 1.56", "S 3.15 1.86 -1.56", "Mo 0.00 -5.56 0.00", "Mo -1.85 -3.00 0.00", "S 0.00 -3.77 1.53", "S 0.00 -3.77 -1.53", "Mo 1.85 -3.00 0.00", "S 3.32 -3.78 1.63", "S 3.32 -3.78 -1.63", "S -3.32 -3.78 1.63", "S -3.32 -3.78 -1.63", "Mo -3.19 0.03 0.00", "S -1.59 -0.90 1.51", "S -1.59 -0.90 -1.51"]}, "run_times": ["relaxation with r²SCAN+rVV10 in our DFT code (3 atoms): 6 s on 8 vCPUs (AMD EPYC).", "starting structures, relaxed by the learned potential PET-MAD-S 1.6 (81 atoms): 41 s on 4 vCPUs (AMD EPYC).", "r²SCAN+rVV10 relaxations in our DFT code, with searches for lower electronic states, 10 runs (81 to 82 atoms): 72 to 236 s each on 16 vCPUs (AMD EPYC).", "a search for resting places and paths, by the learned potential PET-MAD-S 1.6 (82 atoms): 858 s on 8 vCPUs (AMD EPYC).", "r²SCAN+rVV10 climbing elastic band in our DFT code, with a search for lower electronic states at its top, 2 runs (82 atoms): 427 to 675 s each on 16 vCPUs (AMD EPYC).", "single points in our DFT code, with searches for lower electronic states, by r²SCAN+rVV10, rev-vdW-DF2, RPBE, 6 runs (1 to 82 atoms): 31 to 709 s each on 16 vCPUs (AMD EPYC).", "HSE06+rVV10 single point in our DFT code, started from r²SCAN+rVV10's, with searches for lower electronic states, 4 runs (1 to 82 atoms): 22 to 66 s each on one H200.", "single points in our DFT code, with searches for lower electronic states, by r²SCAN+rVV10 (81 atoms): 121 s on 16 vCPUs (AMD EPYC).", "r²SCAN+rVV10 relaxation of the solid metal in our DFT code (1 atoms): 8 s on 8 vCPUs (AMD EPYC)."]}